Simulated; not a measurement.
{"formula": "La2Pd2Ga", "space_group": "Immm", "property": "electric field gradients and quadrupole couplings", "method": {"name": "r²SCAN", "program": "our DFT code", "known_error": "In our tests on 74 crystals, 83 quadrupole couplings of various elements lay typically 10% from the measured ones, and within 25% four times in five, though small ones can be far off."}, "notes": ["The gradients are for atoms at rest. Vzz is the tensor's principal value of largest size. A coupling is the size of eQVzz/h, for the isotope's tabulated quadrupole moment Q (Stone, IAEA, INDC(NDS)-0833, 2021).", "The gradient at Pd is what is left of large parts that cancel. In our repeats of gradients over 0.3 × 10²¹ V/m² that passed our other checks, our DFT code's and VASP's sizes differed by over a quarter at 3 of 36 sites of Pd and 12 of 55 of Pt."], "caution": "Some of these results are doubtful; see the notes after them.", "structure": {"cell": {"a": 4.573, "b": 5.764, "c": 8.708}, "sites": [["La", "4i", 0, 0, 0.299], ["Pd", "4g", 0, 0.2576, 0], ["Ga", "2b", 0, 0.5, 0.5]], "relaxed_in": "r²SCAN", "starting_structure": "a calculated one from the Alexandria database"}, "values": {"sites": {"La": {"Vzz_1e21_V_per_m2": 7.45, "asymmetry": 0.45, "isotope": "139La", "quadrupole_coupling_size_MHz": 37.1, "highest_NQR_line_MHz": 7.78}, "Pd": {"Vzz_1e21_V_per_m2": 17.1, "asymmetry": 0.16, "isotope": "105Pd", "quadrupole_coupling_size_MHz": 274, "highest_NQR_line_MHz": 81.7}, "Ga": {"Vzz_1e21_V_per_m2": -1.49, "asymmetry": 0.69, "Vzz_axis": "along a", "isotope": "69Ga", "quadrupole_coupling_size_MHz": 6.18, "highest_NQR_line_MHz": 3.33}}}, "ground_state": {"method": "r²SCAN", "program": "our DFT code", "energy_above_hull_meV_per_atom": 25, "magnetic_order": "none"}, "notes_on_the_results": {"notes": ["By Löwdin's projections, Ga's p orbital along the axis of Vzz holds 0.83 electrons, and the two across it 0.80 each on average. These counts move charge from anions to cations, so they compare only between sites with like neighbours, and to about 0.03 electron. In our tests an imbalance of under 0.2 electron followed the gradient poorly.", "At La and Pd, a coarser mesh of k-points may change the gradient by up to a quarter, or by 0.04 × 10²¹ V/m² where it is small.", "The remaining notes are on the crystal's structure and ground state.", "Learned potentials relaxed some other structures of this formula and put them higher, and DFT didn't calculate them, so one may still be lower."]}, "run_times": {"this_property": ["Our DFT code, r²SCAN single point with electric field gradients (5 atoms, 3,456 k-points): 20 s on 16 vCPUs (AMD EPYC).", "Our DFT code, r²SCAN single point with electric field gradients (5 atoms, 1,600 k-points): 25 s on 4 vCPUs (AMD EPYC).", "Our DFT code, r²SCAN single point (5 atoms, 756 k-points): 22 s on 4 vCPUs (AMD EPYC).", "Together these used 8.5 vCPU-minutes."]}}